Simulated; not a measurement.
{"material": "amorphous Zr₀.₆La₀.₄O₁.₈ on Si", "family": "amorphous insulators on silicon, germanium and other cubic channels", "design": {"channel": "Si", "host": "Zr", "guest": "La", "share": 0.4, "nitrogen": 0}, "what": "one periodic stack of amorphous Zr₀.₆La₀.₄O₁.₈ and Si(001), with two interfaces", "formula": "La16Zr24O88Si88", "method": "A stack is periodic, with two abrupt interfaces on Si(001), and has no native oxide, interlayer, hydrogen or fixed charge. The insulator has just enough extra anions to take the electrons of the faces' cut bonds. The insulator was melted and quenched between the faces by the learned potential PET-MAD, with every mass set to 25 u, under restraints that keep the channel whole, its back bonds free of anions, the anions apart and the film unpolarised. Then r²SCAN relaxed it for up to about eight steps at one k-point, with the channel's inner planes held, and lined up the two sides by the potentials at their atoms. The insulator's edges are medians over 6 cells of the glass alone, which PET-MAD quenched and r²SCAN relaxed. They are from PBE0 with 1/ε∞ of exact exchange, in one snapshot of PET-MAD's zero-point and 300 K vibrations. The channel's edges are HSE06's at r²SCAN's lattice, with the valence edge raised as spin–orbit coupling raises r²SCAN's. The code is our DFT code, but for the channel's lattice and spin–orbit shift and the glass's ε∞, which are VASP's.", "check_against_measurements": {"summary": "This method failed its check, against internal photoemission from one group on 12 channels and photoemission from seven groups on silicon. Between channels, a change in the insulator's conduction edge over the channel's valence edge was 0.68 eV off (root mean square), where 0.5 was allowed and predicting no change gives 0.70. A change of insulator was 0.69 eV off for electrons, against 0.64, and 0.87 for holes, against 0.92. Without silica, both were about twice as far off as predicting no change. Against internal photoemission, the conduction edges of insulators other than silica lay 0.5 eV too low on silicon, on average, and 0.5 eV too high on germanium. Barriers for holes were 0.7 eV too high on average, and Al₂O₃'s and HfO₂'s on silicon 0.9 to 2.3 eV too high. Nine of the alloy channels weren't compared, SiGe among them. The channel's gap, which the barrier for electrons subtracts, is unchecked, as are the density, the permittivity and the bonds.", "properties": {}}, "caveats": ["The potential feels no long-range field, and it sets where the ions near the interface end up, and so the interface's dipole. Melting eight pairs again in r²SCAN moved their mean barriers by up to 0.7 eV, and the standard errors leave that out.", "A stack has a gap if r²SCAN gives it over 0.3 eV at its one k-point. The others are averaged in, and the mean is unsound if they are the majority.", "By our own rule, a cell is partly crystallised if its cations' strongest Bragg peak is over half a perfect crystal's. Glassy ones have 0.15 to 0.4 of it, and some lie between.", "The hybrid's gaps of these glasses can miss those of real films by about 2 eV either way. Silica's is 9.9 eV against a measured 8.9 (Afanas'ev and Stesmans, 2000)."], "why_null": "On silicon, melts by this potential put the conduction edges of Al₂O₃, AlN and ZrO₂ 0.9 to 1.7 eV below those from internal photoemission, so such melts' barriers are left null where the cations are mostly Al or mostly Zr.", "against_photoemission": "This very pair wasn't compared. In the check's ZrO₂ on Si, the insulator's conduction edge over the channel's valence edge is 0.57 eV below the median of 3 series of measurements (whose values span 1.0 eV), and the barrier for holes is 0.30 eV above the median of 3 series of measurements (whose values span 0.6 eV). This design may miss by another amount.", "this_stack": {"electron_barrier_ev": null, "hole_barrier_ev": null, "r2scan_gap_at_one_k_point_ev": 1.256}, "mean_of_all_stacks": {"electron_barrier_ev": null, "hole_barrier_ev": null, "percent_with_a_gap": 100.0}, "partly_crystallised": false, "strongest_bragg_peak_of_the_cations": 0.411, "mean_atom_of_the_channel_faces": {"bonds_to_insulator_anions": 2.0, "bonds_to_insulator_cations": 0.0, "bonds_along_the_face": 0.0, "share_with_under_four_bonds": 0.0}, "largest_force_left_ev_angstrom": 0.039, "quench_ps": 14.1, "structure_from_learned_potential": {"lattice_angstrom": [[10.88, 0.0, 0.0], [0.0, 10.88, 0.0], [0.0, 0.0, 31.433]], "sites_fractional": [["Si", 0.9825, 0.9903, 0.4307], ["Si", 0.2812, 0.2677, 0.4348], ["Si", 0.9806, 0.4821, 0.4306], ["Si", 0.2692, 0.7733, 0.4344], ["Si", 0.4888, 0.9704, 0.4301], ["Si", 0.7732, 0.2736, 0.4336], ["Si", 0.485, 0.4782, 0.4294], ["Si", 0.7689, 0.7828, 0.4383], ["Si", 0.1283, 0.3705, 0.3919], ["Si", 0.381, 0.1231, 0.3906], ["Si", 0.1265, 0.8771, 0.3904], ["Si", 0.3699, 0.6231, 0.3911], ["Si", 0.6265, 0.3705, 0.3885], ["Si", 0.8724, 0.1285, 0.3891], ["Si", 0.6293, 0.8682, 0.3882], ["Si", 0.8698, 0.6299, 0.3928], ["Si", 0.003, 0.2493, 0.3466], ["Si", 0.2505, 0.0021, 0.3469], ["Si", 0.9997, 0.7497, 0.3477], ["Si", 0.2469, 0.4996, 0.347], ["Si", 0.5019, 0.2469, 0.3458], ["Si", 0.7486, 0.0015, 0.346], ["Si", 0.4988, 0.7443, 0.3466], ["Si", 0.7494, 0.5032, 0.3471], ["Si", 0.125, 0.125, 0.3029], ["Si", 0.375, 0.375, 0.3029], ["Si", 0.125, 0.625, 0.3029], ["Si", 0.375, 0.875, 0.3029], ["Si", 0.625, 0.125, 0.3029], ["Si", 0.875, 0.375, 0.3029], ["Si", 0.625, 0.625, 0.3029], ["Si", 0.875, 0.875, 0.3029], ["Si", 0.0, 0.0, 0.2596], ["Si", 0.25, 0.25, 0.2596], ["Si", 0.0, 0.5, 0.2596], ["Si", 0.25, 0.75, 0.2596], ["Si", 0.5, 0.0, 0.2596], ["Si", 0.75, 0.25, 0.2596], ["Si", 0.5, 0.5, 0.2596], ["Si", 0.75, 0.75, 0.2596], ["Si", 0.125, 0.375, 0.2163], ["Si", 0.375, 0.125, 0.2163], ["Si", 0.125, 0.875, 0.2163], ["Si", 0.375, 0.625, 0.2163], ["Si", 0.625, 0.375, 0.2163], ["Si", 0.875, 0.125, 0.2163], ["Si", 0.625, 0.875, 0.2163], ["Si", 0.875, 0.625, 0.2163], ["Si", 0.0, 0.25, 0.1731], ["Si", 0.25, 0.0, 0.1731], ["Si", 0.0, 0.75, 0.1731], ["Si", 0.25, 0.5, 0.1731], ["Si", 0.5, 0.25, 0.1731], ["Si", 0.75, 0.0, 0.1731], ["Si", 0.5, 0.75, 0.1731], ["Si", 0.75, 0.5, 0.1731], ["Si", 0.125, 0.125, 0.1298], ["Si", 0.375, 0.375, 0.1298], ["Si", 0.125, 0.625, 0.1298], ["Si", 0.375, 0.875, 0.1298], ["Si", 0.625, 0.125, 0.1298], ["Si", 0.875, 0.375, 0.1298], ["Si", 0.625, 0.625, 0.1298], ["Si", 0.875, 0.875, 0.1298], ["Si", 0.9981, 0.9974, 0.0855], ["Si", 0.2529, 0.2521, 0.0873], ["Si", 0.9989, 0.4988, 0.0871], ["Si", 0.2516, 0.751, 0.0838], ["Si", 0.4983, 0.9976, 0.086], ["Si", 0.7475, 0.2528, 0.0858], ["Si", 0.4976, 0.4987, 0.0846], ["Si", 0.7512, 0.7498, 0.085], ["Si", 0.129, 0.3781, 0.045], ["Si", 0.3725, 0.1252, 0.0434], ["Si", 0.1193, 0.8725, 0.0397], ["Si", 0.3755, 0.6222, 0.0389], ["Si", 0.6195, 0.3711, 0.0399], ["Si", 0.8705, 0.1242, 0.0435], ["Si", 0.6201, 0.8719, 0.0415], ["Si", 0.8736, 0.6162, 0.0419], ["Si", 0.0132, 0.2409, 0.0051], ["Si", 0.2211, 0.0299, 0.0012], ["Si", 0.0178, 0.717, 0.9986], ["Si", 0.2283, 0.5144, 0.9965], ["Si", 0.5142, 0.223, 0.9966], ["Si", 0.7243, 0.0207, 0.0009], ["Si", 0.522, 0.7255, 0.9951], ["Si", 0.7299, 0.511, 0.9969], ["O", 0.1734, 0.5079, 0.5729], ["O", 0.0563, 0.673, 0.7075], ["O", 0.6264, 0.1257, 0.9819], ["Zr", 0.788, 0.4312, 0.8001], ["O", 0.2548, 0.2028, 0.481], ["O", 0.4427, 0.3466, 0.7298], ["O", 0.4776, 0.1795, 0.5839], ["O", 0.0258, 0.0519, 0.4752], ["O", 0.7241, 0.0007, 0.5506], ["O", 0.7201, 0.7635, 0.7748], ["O", 0.6905, 0.9863, 0.6431], ["O", 0.7178, 0.2999, 0.7567], ["La", 0.9673, 0.7612, 0.7634], ["O", 0.3785, 0.8765, 0.447], ["O", 0.263, 0.7235, 0.884], ["O", 0.8836, 0.882, 0.4484], ["O", 0.8029, 0.446, 0.686], ["O", 0.9508, 0.7504, 0.9544], ["Zr", 0.0315, 0.5285, 0.5347], ["O", 0.7787, 0.4744, 0.8627], ["O", 0.273, 0.7682, 0.5884], ["La", 0.0244, 0.443, 0.7081], ["O", 0.6604, 0.0365, 0.7414], ["O", 0.2308, 0.39, 0.6781], ["O", 0.0343, 0.2521, 0.8843], ["O", 0.6598, 0.7684, 0.5809], ["O", 0.78, 0.2727, 0.5949], ["Zr", 0.8204, 0.0865, 0.6121], ["Zr", 0.7616, 0.7997, 0.6312], ["Zr", 0.8974, 0.3793, 0.9083], ["O", 0.0203, 0.3215, 0.5208], ["O", 0.3882, 0.4289, 0.6122], ["O", 0.2635, 0.4586, 0.9499], ["O", 0.6329, 0.5168, 0.7692], ["Zr", 0.8258, 0.466, 0.624], ["La", 0.2326, 0.2222, 0.9182], ["O", 0.5573, 0.3258, 0.861], ["La", 0.2829, 0.8268, 0.7148], ["O", 0.5642, 0.0072, 0.4733], ["O", 0.2019, 0.168, 0.658], ["La", 0.4233, 0.4039, 0.8113], ["O", 0.9163, 0.1281, 0.6625], ["O", 0.7726, 0.9592, 0.9575], ["Zr", 0.1195, 0.1529, 0.5254], ["O", 0.939, 0.1219, 0.5557], ["La", 0.647, 0.5727, 0.5295], ["O", 0.5619, 0.5403, 0.4666], ["O", 0.9633, 0.3168, 0.9651], ["Zr", 0.5914, 0.688, 0.7388], ["O", 0.6455, 0.512, 0.6057], ["La", 0.9383, 0.8989, 0.5317], ["O", 0.7183, 0.7609, 0.8831], ["O", 0.4242, 0.1027, 0.6894], ["Zr", 0.5586, 0.9775, 0.6925], ["Zr", 0.2305, 0.0255, 0.8059], ["O", 0.79, 0.2145, 0.897], ["Zr", 0.6045, 0.1985, 0.901], ["O", 0.1185, 0.1399, 0.9873], ["Zr", 0.2049, 0.3668, 0.6139], ["O", 0.8729, 0.3832, 0.4466], ["O", 0.7935, 0.0427, 0.8177], ["Zr", 0.3066, 0.7096, 0.8189], ["O", 0.2654, 0.3766, 0.8668], ["O", 0.6132, 0.2843, 0.6602], ["O", 0.9054, 0.9061, 0.6082], ["La", 0.3271, 0.0385, 0.6167], ["O", 0.4352, 0.8715, 0.653], ["O", 0.0419, 0.5452, 0.4718], ["Zr", 0.5968, 0.8869, 0.5292], ["La", 0.4542, 0.6732, 0.6207], ["O", 0.2196, 0.7421, 0.4818], ["La", 0.108, 0.3356, 0.8101], ["O", 0.4685, 0.2535, 0.9478], ["O", 0.29, 0.6444, 0.6685], ["O", 0.2166, 0.2207, 0.574], ["O", 0.2624, 0.073, 0.868], ["O", 0.5258, 0.5521, 0.6919], ["Zr", 0.8425, 0.2826, 0.5336], ["O", 0.9335, 0.5098, 0.7751], ["O", 0.0725, 0.2299, 0.7296], ["Zr", 0.5479, 0.339, 0.6043], ["O", 0.4309, 0.9696, 0.5428], ["La", 0.0918, 0.717, 0.6284], ["O", 0.3843, 0.6423, 0.7582], ["O", 0.2846, 0.0091, 0.9556], ["O", 0.0066, 0.7036, 0.5518], ["O", 0.4561, 0.5987, 0.8447], ["O", 0.8709, 0.6479, 0.6293], ["Zr", 0.3045, 0.8291, 0.5318], ["La", 0.6162, 0.5853, 0.8955], ["Zr", 0.8455, 0.8467, 0.9161], ["O", 0.8515, 0.4725, 0.5491], ["O", 0.9532, 0.9529, 0.8842], ["O", 0.1774, 0.8257, 0.7859], ["O", 0.5976, 0.3572, 0.5391], ["La", 0.8505, 0.1294, 0.7528], ["O", 0.482, 0.7662, 0.9481], ["La", 0.6145, 0.9351, 0.8062], ["O", 0.2307, 0.4221, 0.7557], ["Zr", 0.1994, 0.5457, 0.8909], ["O", 0.7369, 0.2252, 0.4815], ["O", 0.7637, 0.4636, 0.9489], ["Zr", 0.6261, 0.3881, 0.711], ["Zr", 0.2841, 0.2214, 0.7201], ["O", 0.1658, 0.9731, 0.5424], ["O", 0.6292, 0.6201, 0.983], ["O", 0.2216, 0.0338, 0.7348], ["Zr", 0.3442, 0.5101, 0.7112], ["O", 0.4712, 0.7328, 0.5337], ["O", 0.2984, 0.1974, 0.7877], ["Zr", 0.9221, 0.1152, 0.8568], ["O", 0.7149, 0.7702, 0.4875], ["O", 0.3833, 0.891, 0.8237], ["La", 0.3837, 0.9074, 0.9012], ["O", 0.1571, 0.9127, 0.6572], ["O", 0.059, 0.0914, 0.8117], ["La", 0.4939, 0.1905, 0.5124], ["O", 0.0259, 0.5072, 0.8954], ["O", 0.1895, 0.5673, 0.8256], ["O", 0.8954, 0.2803, 0.8134], ["O", 0.3917, 0.3672, 0.4485], ["O", 0.9648, 0.9454, 0.7278], ["O", 0.5576, 0.0416, 0.8783], ["O", 0.6615, 0.7641, 0.6832], ["Zr", 0.0726, 0.0535, 0.6889], ["O", 0.1282, 0.6228, 0.984], ["O", 0.4945, 0.8552, 0.74], ["O", 0.0142, 0.4225, 0.6301]]}, "structure_after_r2scan": {"lattice_angstrom": [[10.88, 0.0, 0.0], [0.0, 10.88, 0.0], [0.0, 0.0, 31.433]], "sites_fractional": [["Si", 0.9839, 0.9938, 0.4309], ["Si", 0.2804, 0.2691, 0.4354], ["Si", 0.9801, 0.4842, 0.4301], ["Si", 0.269, 0.7763, 0.4347], ["Si", 0.4884, 0.9732, 0.4302], ["Si", 0.7746, 0.2745, 0.4329], ["Si", 0.4849, 0.4785, 0.4301], ["Si", 0.7705, 0.7871, 0.4383], ["Si", 0.1284, 0.3721, 0.3922], ["Si", 0.3797, 0.1254, 0.3909], ["Si", 0.1265, 0.8791, 0.3906], ["Si", 0.3698, 0.6245, 0.392], ["Si", 0.6263, 0.3724, 0.3886], ["Si", 0.8737, 0.1299, 0.3887], ["Si", 0.6288, 0.8706, 0.3884], ["Si", 0.8693, 0.6321, 0.3928], ["Si", 0.0041, 0.2504, 0.3463], ["Si", 0.2511, 0.0024, 0.3467], ["Si", 0.9999, 0.7509, 0.3476], ["Si", 0.248, 0.5004, 0.347], ["Si", 0.5021, 0.248, 0.3457], ["Si", 0.7495, 0.002, 0.3458], ["Si", 0.4991, 0.7447, 0.3467], ["Si", 0.75, 0.5039, 0.3469], ["Si", 0.125, 0.125, 0.3029], ["Si", 0.375, 0.375, 0.3029], ["Si", 0.125, 0.625, 0.3029], ["Si", 0.375, 0.875, 0.3029], ["Si", 0.625, 0.125, 0.3029], ["Si", 0.875, 0.375, 0.3029], ["Si", 0.625, 0.625, 0.3029], ["Si", 0.875, 0.875, 0.3029], ["Si", 0.0, 0.0, 0.2596], ["Si", 0.25, 0.25, 0.2596], ["Si", 0.0, 0.5, 0.2596], ["Si", 0.25, 0.75, 0.2596], ["Si", 0.5, 0.0, 0.2596], ["Si", 0.75, 0.25, 0.2596], ["Si", 0.5, 0.5, 0.2596], ["Si", 0.75, 0.75, 0.2596], ["Si", 0.125, 0.375, 0.2163], ["Si", 0.375, 0.125, 0.2163], ["Si", 0.125, 0.875, 0.2163], ["Si", 0.375, 0.625, 0.2163], ["Si", 0.625, 0.375, 0.2163], ["Si", 0.875, 0.125, 0.2163], ["Si", 0.625, 0.875, 0.2163], ["Si", 0.875, 0.625, 0.2163], ["Si", 0.0, 0.25, 0.1731], ["Si", 0.25, 0.0, 0.1731], ["Si", 0.0, 0.75, 0.1731], ["Si", 0.25, 0.5, 0.1731], ["Si", 0.5, 0.25, 0.1731], ["Si", 0.75, 0.0, 0.1731], ["Si", 0.5, 0.75, 0.1731], ["Si", 0.75, 0.5, 0.1731], ["Si", 0.125, 0.125, 0.1298], ["Si", 0.375, 0.375, 0.1298], ["Si", 0.125, 0.625, 0.1298], ["Si", 0.375, 0.875, 0.1298], ["Si", 0.625, 0.125, 0.1298], ["Si", 0.875, 0.375, 0.1298], ["Si", 0.625, 0.625, 0.1298], ["Si", 0.875, 0.875, 0.1298], ["Si", 0.9982, 0.9983, 0.0859], ["Si", 0.2528, 0.2527, 0.0877], ["Si", 0.9989, 0.4995, 0.0875], ["Si", 0.2509, 0.7517, 0.0841], ["Si", 0.4984, 0.998, 0.0863], ["Si", 0.7476, 0.2528, 0.0861], ["Si", 0.4979, 0.4996, 0.085], ["Si", 0.7507, 0.7501, 0.0854], ["Si", 0.1297, 0.3796, 0.0458], ["Si", 0.3729, 0.1265, 0.044], ["Si", 0.1193, 0.8744, 0.0399], ["Si", 0.3761, 0.624, 0.0395], ["Si", 0.6205, 0.3726, 0.0404], ["Si", 0.872, 0.1262, 0.0439], ["Si", 0.621, 0.8729, 0.0418], ["Si", 0.8731, 0.617, 0.0426], ["Si", 0.0144, 0.2438, 0.0058], ["Si", 0.2219, 0.0324, 0.002], ["Si", 0.0162, 0.7187, 0.9998], ["Si", 0.2283, 0.5169, 0.9977], ["Si", 0.5152, 0.2251, 0.9977], ["Si", 0.726, 0.0222, 0.0021], ["Si", 0.523, 0.7268, 0.996], ["Si", 0.7307, 0.5125, 0.9975], ["O", 0.1861, 0.5134, 0.5684], ["O", 0.0604, 0.6666, 0.7063], ["O", 0.6276, 0.1276, 0.9839], ["Zr", 0.7948, 0.433, 0.7999], ["O", 0.252, 0.2073, 0.4819], ["O", 0.4496, 0.3488, 0.7308], ["O", 0.4736, 0.1924, 0.5829], ["O", 0.0266, 0.0551, 0.4755], ["O", 0.7113, 0.0151, 0.5536], ["O", 0.7313, 0.7584, 0.7749], ["O", 0.6966, 0.995, 0.6462], ["O", 0.7326, 0.3035, 0.7547], ["La", 0.9703, 0.7546, 0.7621], ["O", 0.3785, 0.8791, 0.4473], ["O", 0.2652, 0.7251, 0.884], ["O", 0.8858, 0.8848, 0.4483], ["O", 0.8061, 0.45, 0.6837], ["O", 0.9471, 0.7506, 0.9556], ["Zr", 0.0359, 0.5317, 0.5338], ["O", 0.7842, 0.4793, 0.8628], ["O", 0.277, 0.7789, 0.5895], ["La", 0.0296, 0.4386, 0.7069], ["O", 0.6658, 0.0343, 0.7455], ["O", 0.2378, 0.3915, 0.6761], ["O", 0.0398, 0.2566, 0.8858], ["O", 0.663, 0.7755, 0.5808], ["O", 0.7852, 0.2829, 0.5974], ["Zr", 0.824, 0.0953, 0.6131], ["Zr", 0.7626, 0.8111, 0.6315], ["Zr", 0.9012, 0.384, 0.9086], ["O", 0.016, 0.3277, 0.5213], ["O", 0.3996, 0.4381, 0.61], ["O", 0.265, 0.462, 0.9511], ["O", 0.6373, 0.5149, 0.7697], ["Zr", 0.8335, 0.481, 0.6226], ["La", 0.238, 0.2251, 0.919], ["O", 0.5622, 0.3281, 0.8615], ["La", 0.2896, 0.8294, 0.7153], ["O", 0.5641, 0.0101, 0.4733], ["O", 0.2123, 0.1633, 0.6612], ["La", 0.4297, 0.4079, 0.8112], ["O", 0.9244, 0.1326, 0.6629], ["O", 0.7741, 0.9634, 0.9581], ["Zr", 0.1157, 0.1612, 0.5263], ["O", 0.934, 0.1285, 0.5553], ["La", 0.6511, 0.5808, 0.5294], ["O", 0.5585, 0.5381, 0.4687], ["O", 0.9654, 0.3211, 0.9659], ["Zr", 0.5976, 0.6887, 0.7391], ["O", 0.6498, 0.5197, 0.6049], ["La", 0.9457, 0.9023, 0.5323], ["O", 0.7197, 0.7744, 0.8814], ["O", 0.4325, 0.1027, 0.6939], ["Zr", 0.5669, 0.9778, 0.6957], ["Zr", 0.2342, 0.0267, 0.8068], ["O", 0.7949, 0.2184, 0.8983], ["Zr", 0.6094, 0.202, 0.9021], ["O", 0.1196, 0.1424, 0.9882], ["Zr", 0.2179, 0.3801, 0.6111], ["O", 0.8721, 0.3859, 0.4463], ["O", 0.7999, 0.0407, 0.8219], ["Zr", 0.311, 0.7119, 0.8192], ["O", 0.2721, 0.3784, 0.8678], ["O", 0.6112, 0.2851, 0.6606], ["O", 0.9057, 0.9155, 0.6076], ["La", 0.3305, 0.0393, 0.6179], ["O", 0.4405, 0.8758, 0.6549], ["O", 0.0404, 0.55, 0.4711], ["Zr", 0.5969, 0.8941, 0.53], ["La", 0.458, 0.6782, 0.6205], ["O", 0.2188, 0.747, 0.4823], ["La", 0.1138, 0.3381, 0.8106], ["O", 0.4717, 0.2568, 0.9488], ["O", 0.2955, 0.6465, 0.669], ["O", 0.2121, 0.2264, 0.5756], ["O", 0.2657, 0.0753, 0.8688], ["O", 0.5323, 0.5543, 0.6924], ["Zr", 0.8338, 0.2904, 0.534], ["O", 0.9402, 0.511, 0.7748], ["O", 0.076, 0.2296, 0.7311], ["Zr", 0.5604, 0.3429, 0.6038], ["O", 0.4303, 0.9762, 0.5429], ["La", 0.0952, 0.718, 0.6293], ["O", 0.3877, 0.64, 0.759], ["O", 0.2866, 0.0122, 0.9565], ["O", 0.0105, 0.7067, 0.5522], ["O", 0.4634, 0.6037, 0.8457], ["O", 0.8728, 0.6615, 0.6307], ["Zr", 0.3046, 0.835, 0.532], ["La", 0.6218, 0.5922, 0.8948], ["Zr", 0.8486, 0.8527, 0.9167], ["O", 0.8536, 0.4821, 0.5493], ["O", 0.9641, 0.9599, 0.889], ["O", 0.1816, 0.8256, 0.7873], ["O", 0.6239, 0.3525, 0.5391], ["La", 0.8568, 0.1261, 0.7563], ["O", 0.4834, 0.7668, 0.9488], ["La", 0.6246, 0.9284, 0.8104], ["O", 0.2343, 0.4228, 0.7544], ["Zr", 0.2055, 0.5471, 0.8914], ["O", 0.7394, 0.2224, 0.4802], ["O", 0.7654, 0.4664, 0.9494], ["Zr", 0.633, 0.3905, 0.7108], ["Zr", 0.2929, 0.2198, 0.7212], ["O", 0.1629, 0.9782, 0.5433], ["O", 0.6301, 0.6217, 0.9842], ["O", 0.2265, 0.0332, 0.737], ["Zr", 0.3489, 0.5102, 0.7111], ["O", 0.4723, 0.7393, 0.5346], ["O", 0.3014, 0.2005, 0.7889], ["Zr", 0.9297, 0.1179, 0.8596], ["O", 0.7182, 0.7746, 0.4879], ["O", 0.3891, 0.8915, 0.8253], ["La", 0.3857, 0.9095, 0.9021], ["O", 0.1598, 0.9128, 0.6592], ["O", 0.0628, 0.0932, 0.8134], ["La", 0.4995, 0.1941, 0.512], ["O", 0.0313, 0.5102, 0.8953], ["O", 0.1994, 0.5655, 0.8258], ["O", 0.8995, 0.2831, 0.8158], ["O", 0.3922, 0.3673, 0.4492], ["O", 0.9694, 0.9468, 0.7291], ["O", 0.5607, 0.0448, 0.88], ["O", 0.6657, 0.7707, 0.6843], ["Zr", 0.0772, 0.0561, 0.6905], ["O", 0.1279, 0.6254, 0.9859], ["O", 0.5013, 0.8523, 0.7426], ["O", 0.0246, 0.4472, 0.6279]]}, "definitions": "The barrier for holes is the channel's valence edge less the insulator's, and that for electrons is the insulator's conduction edge less the channel's. By our own rule, the glass's valence edge passes over one filled level for every 20 anions, which in oxides usually puts it 0.2 to 0.7 eV under the highest, and with nitrogen can put it further. Its conduction edge passes over up to as many empty levels that are spread over fewer than ten atoms.", "run_times": ["r²SCAN and HSE06 on the channel's crystal in our DFT code (8 atoms): 26 s on 16 vCPUs (Intel Xeon).", "melt, quench and vibrations of the glass with PET-MAD, 6 runs (98 atoms): 708 to 824 s each on 4 vCPUs (Intel Xeon).", "r²SCAN relaxation of the glass in our DFT code, 6 runs (98 atoms): 171 to 575 s each on 16 vCPUs (AMD EPYC, Intel Xeon).", "levels of the glass in our DFT code, once with HSE06 and twice with dielectric-dependent PBE0, 6 runs (98 atoms): 228 to 655 s each on 16 vCPUs (AMD EPYC, Intel Xeon).", "melt and quench of the insulator on the channel with PET-MAD, 10 runs (216 atoms): 829 to 1,360 s each on 16 vCPUs (AMD EPYC, Intel Xeon).", "r²SCAN relaxation of the stack in our DFT code, 10 runs (216 atoms): 120 to 370 s each on 16 vCPUs (AMD EPYC, Intel Xeon)."]}